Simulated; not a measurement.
{"formula": "SrVI4", "space_group": "C2/m", "property": "refractive index and optical absorption", "method": {"name": "r²SCAN+U+rVV10 by independent particles, moved to HSE06's gap, without excitons, local fields, phonons or spin–orbit coupling", "program": "dft", "known_error": "We have no test on magnets, and in our tests on 54 other crystals with direct gaps over 1.2 eV, it missed the refractive index measured below the gap by 3% on average."}, "notes": ["In a magnet one shift for all transitions is crude, and those within an ion's own shell, which colour many such crystals, are missing. Local fields would lower the index and the absorption most for light polarised perpendicular to its layers. In our tests on four layered semiconductors, that index less the one within the layers was 0.2 to 0.6 too high, so a large birefringence may be half the real one, and a small one many times too small or of the wrong sign. If p, d or f levels of I form a band edge, spin–orbit coupling mixes them, which can brighten a weak or forbidden transition, though not one that parity forbids.", "The onsets share the error of HSE06's gap. In our tests on 44 magnetic insulators of 3d metals, HSE06 missed the measured gap, mostly an edge of absorption, by 0.7 eV on average, and was usually too wide.", "Coordinates of k are in the reciprocal axes of the conventional cell.", "The remaining notes are on the crystal's structure and ground state.", "In our tests on five chlorides and bromides, the gap in r²SCAN with a U was up to 1.5 eV too narrow.", "r²SCAN+U+rVV10 can choose the wrong magnetic order, or give one to a crystal that really has none."], "caution": "The crystal's structure or ground state is in some doubt; see the notes after the results.", "values": {"refractive_index_at_long_wavelengths": 1.99, "electronic_permittivity": 3.95, "refractive_index_at_589_nm": 2.05, "refractive_index_at_589_nm_by_polarisation": {"perpendicular to the bc plane": 2.02, "along c": 2.06, "along b": 2.06}, "birefringence_at_long_wavelengths": 0.038, "birefringence_at_589_nm": 0.046, "abbe_number": 24, "onset_of_direct_absorption_at_1_per_μm_eV": 3.91, "onset_above_band_gap_eV": 0.16, "onset_of_direct_absorption_at_10_per_μm_eV": 4.92, "direct_absorption_at_589_nm_per_μm": 0, "efficiency_of_an_ideal_solar_cell_0.5_μm_thick_by_direct_absorption_percent": 0.1}, "structure": {"cell": {"a": 13.917, "b": 4.347, "c": 7.785, "beta": 101.69}, "sites": [["Sr", "2a", 0, 0, 0], ["V", "2d", 0, 0.5, 0.5], ["I", "4i", 0.1197, 0, 0.4043], ["I", "4i", 0.3691, 0, 0.158]], "relaxed_in": "r²SCAN+U+rVV10 (U = 1 eV on V)", "starting_structure": "a calculated one from the Alexandria database"}, "ground_state": {"method": "r²SCAN+U+rVV10", "program": "dft", "energy_above_hull_meV_per_atom": 49, "magnetic_order": "ferromagnetic", "kind_of_order_is_decided_in_this_method": false}, "notes_on_the_results": {"notes": ["Every transition is moved up by 0.97 eV, which makes the least direct gap 3.81 eV, as in HSE06. The band gap in HSE06 is 3.75 eV, and without phonons nothing is absorbed between the two.", "The transition across r²SCAN+U+rVV10's least direct gap, at the zone-boundary point k = (1, 0, −0.5), is forbidden or nearly so: its Kane energy 2|p|²/m is under 0.01 eV. The first transition at that point whose mean Kane energy is 1 eV or more lies 1.24 eV higher.", "The polarisations' onsets lie close together: their spread, from where one reaches 1 per μm to where all do, is 0.04 eV.", "Up to 11 eV, the mean ε₂, smoothed by 0.1 eV, has peaks of 0.44 at 4.2 eV, 5.3 at 6.3 eV and 7.2 at 8.6 eV.", "The remaining notes are on the crystal's structure and ground state.", "The magnetic order is undecided, since the lowest states are too close to rank with confidence.", "The gap depends on the order: in r²SCAN+U+rVV10 and on the same k-points, another state, with opposed spins and no net moment, has a gap that is 0.08 eV wider."]}, "run_times": {"this_property": ["HSE06 single point with band energies (6 atoms, 36 k-points, bands at 8 k-points, spin-polarised): 37 s on 16 vCPUs (Intel Xeon).", "r²SCAN+U+rVV10 single point with independent-particle optics (6 atoms, 192 k-points, 96-point k-mesh for the optics, 97 bands, k·p interpolation between the k-points, spin-polarised): 50 s on 16 vCPUs (Intel Xeon).", "r²SCAN+U+rVV10 single point with independent-particle optics (6 atoms, 192 k-points, 1 k-point for the optics, 26 empty bands, spin-polarised): 32 s on 16 vCPUs (Intel Xeon).", "Together these used 32 vCPU-minutes."]}}